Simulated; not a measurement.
{"formula": "CaYAl4", "space_group": "F-43m", "property": "plasma frequency and Fermi velocity", "method": {"name": "r²SCAN", "program": "The DFT code and BoltzTraP2 26.3.1", "known_error": "In our tests on 28 metals, its plasma frequencies missed the measured ones by 13% in the median and were mostly too high, most of all in the magnets Fe and FeSn, at 1.7 and 2.6 times the measured."}, "notes": ["BoltzTraP2 interpolated the bands from 72 irreducible k-points. The sums over the Fermi surface are at 300 K, without spin–orbit coupling. The plasma frequency is Drude's, unscreened. All electrons are taken to have one mean free path λ, which isn't calculated. Correlations that make electrons heavier are left out."], "structure": {"cell": {"a": 7.909}, "sites": [["Ca", "4a", 0, 0, 0], ["Y", "4c", 0.25, 0.25, 0.25], ["Al", "16e", 0.6247, 0.6247, 0.6247]], "relaxed_in": "r²SCAN", "starting_structure": "a calculated one, made by putting other elements into a structure from the Materials Project or the Crystallography Open Database and relaxing it with the learned potential PET-OMat"}, "values": {"plasma_frequency_eV": 4.34, "rms_fermi_velocity_1e5_m_per_s": 5.4, "resistivity_times_mean_free_path_1e-16_ohm_m2": 15.6}, "ground_state": {"method": "r²SCAN", "program": "dft", "energy_above_hull_meV_per_atom": 17, "magnetic_order": "none"}, "notes_on_the_results": {"notes": ["On their own k-mesh, these sums have 0.51 states per eV and atom at the Fermi level."]}, "run_times": {"this_property": ["r²SCAN single point with band energies, 3 runs (6 atoms, 7×7×7 k-mesh): from 9 s (bands at 35 k-points) to 16 s (bands at 320 k-points) on 4 vCPUs (Intel Xeon), summing to 40 s.", "BoltzTraP2, band interpolation and Boltzmann transport, 2 runs (6 atoms, 4 bands): 10 s (35 irreducible k-points) and 10 s (72 irreducible k-points) on 4 vCPUs (Intel Xeon).", "Together these used 4.0 vCPU-minutes."]}}